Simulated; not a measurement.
{"formula": "HfCoRhCu", "space_group": "Pmmm", "property": "magnetic ground state among collinear orders", "method": {"name": "r²SCAN", "program": "dft", "known_error": "On metals of V to Ni other than oxides and halides in our tests, it told rightly whether a magnet has a net moment or is an antiferromagnet in 82 of 96, made strong magnets' net moments 14% too large on average, and gave moments to 13 of 22 that have no magnetic order. Its competing phases and elements may have used any of our builds. Put on one zero, their energies agreed within 0.13 meV per atom in nine of ten, but about one magnetic run in fifty ended in another state."}, "notes": ["The moments are spins alone, and a site's is that within a sphere whose radius is about 0.4 of its atom's shortest bond.", "The values with spin–orbit coupling rest on a further run, with no atom moved and the spins started along c. All the others leave it out.", "Moments that are too large can reverse the polarisation's sign, as they do in iron.", "r²SCAN puts the magnetic metals Cr, Fe and Co too low in energy beside many of their compounds, so one that has been made can seem unstable, most of all where that element is among its competing phases.", "In our tests r²SCAN made most magnetic metals' net moments too large, a few by over half. A weak moment can be several times too large, and even a large one may not be real."], "caution": "Some of these results are doubtful; see the notes after them.", "values": {"magnetic_order": "ferromagnetic", "kind_of_order_is_decided_in_this_method": true, "net_moment_μB_per_formula_unit": 0.83, "magnetisation_T": 0.17, "site_moments_μB": {"Hf": -0.15, "Co": 1.18, "Rh": 0.09}, "spin_polarisation_at_fermi_level_percent": -82, "with_spin_orbit": {"sizes_of_spin_moments_μB": {"Hf": 0.15, "Co": 1.19}, "net_spin_moment_μB_per_formula_unit": 0.84}, "without_it_on_the_same_k_points": {"sizes_of_spin_moments_μB": {"Hf": 0.15, "Co": 1.18}, "net_spin_moment_μB_per_formula_unit": 0.83}, "list_of_orders": [{"order": "parallel spins", "energy_meV_per_magnetic_atom": 0}, {"order": "spins opposed in none of the Co–Co pairs at 3.63 Å and 1/4 at 3.90 Å", "energy_meV_per_magnetic_atom": 21}, {"order": "spins opposed in none of the Co–Co pairs at 3.63 Å and half at 3.90 Å", "energy_meV_per_magnetic_atom": 39}, {"order": "spins opposed in none of the Co–Co pairs at 3.63 Å and all at 3.90 Å", "energy_meV_per_magnetic_atom": 49}, {"order": "spins opposed in all of the Co–Co pairs at 3.63 Å and all at 3.90 Å", "energy_meV_per_magnetic_atom": 55}]}, "structure": {"cell": {"a": 3.635, "b": 3.903, "c": 3.904}, "sites": [["Hf", "1a", 0, 0, 0], ["Co", "1f", 0.5, 0.5, 0], ["Rh", "1d", 0.5, 0, 0.5], ["Cu", "1g", 0, 0.5, 0.5]], "relaxed_in": "r²SCAN", "starting_structure": "a calculated one from the Alexandria database"}, "ground_state": {"method": "r²SCAN", "program": "dft", "energy_above_hull_meV_per_atom": 86}, "notes_on_the_results": {"notes": ["By their coarse meshes of k-points, the list's energies can be several meV off.", "The polarisation is averaged over about 0.1 eV, and is negative since it favours the minority spin.", "This is the lowest state found from ten collinear starts. The list's distances and energies, per Co, are from rougher runs with fewer k-points, on the structure relaxed from parallel spins. With the two compared states relaxed and with the full k-points, the best other state of short period (spins opposed in none of the pairs at 3.63 Å and half at 3.90 Å) lies 37 meV per Co higher. An order that turns over less often, as with two layers up and two down, or unevenly, as with one spin in four, lies closer to parallel spins, at +21 meV per Co with the full k-points, but isn't counted as the best other state. The list leaves out further states, from +53 up."]}}